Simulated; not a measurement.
{"material": "amorphous Si₆₁Al₃₉ oxynitride with 17% N", "nominal_atomic_percent": {"Al": 14.64, "N": 10.62, "O": 51.84, "Si": 22.9}, "how_its_cells_were_made": "The learned potential PET-MAD-S 1.6 cooled 6 melts of about 100 atoms (starting temperature 3800 to 4400 K) at 83 to 97 K/ps, with its pressure corrected to DFT's, to 45% of their starting temperature, and then to 300 K in a few ps. VASP, in r²SCAN+rVV10 without spin, then relaxed each glass's atoms and volume at 0 K. Springs kept the hot anions from pairing. So fast a quench leaves more disorder than a real glass has, and the composition may really crystallise or unmix.", "cell": "Number 3 of 6. One cell's values scatter about the glass's.", "atoms_in_the_cell": {"Al": 15, "N": 11, "O": 52, "Si": 23}, "structure": {"method": "A learned potential's quench, last relaxed in r²SCAN+rVV10 by our DFT code.", "cubic_cell_side_angstrom": 10.902, "positions_angstrom": {"Al": [[4.8, 5.83, 6.97], [0.34, 9.06, 0.74], [9.75, 0.58, 2.17], [7.07, 10.54, 0.29], [4.43, 0.0, 0.52], [8.95, 5.64, 5.15], [6.95, 1.05, 2.54], [6.53, 5.55, 4.06], [0.47, 4.19, 5.16], [4.36, 3.3, 8.12], [8.71, 4.66, 0.3], [0.84, 2.18, 8.39], [0.82, 10.42, 8.59], [6.23, 0.85, 8.48], [8.94, 1.52, 8.04]], "N": [[2.02, 0.74, 7.91], [6.41, 6.87, 7.13], [8.79, 7.68, 8.85], [7.68, 6.9, 4.35], [0.18, 5.99, 8.39], [7.35, 9.33, 5.77], [7.76, 10.86, 8.17], [7.81, 4.28, 4.61], [9.04, 1.9, 3.37], [8.33, 4.98, 8.3], [6.73, 2.82, 2.49]], "O": [[9.03, 4.48, 2.11], [9.82, 9.69, 6.59], [5.83, 0.07, 1.55], [1.64, 3.8, 7.95], [7.73, 8.96, 0.15], [1.93, 5.42, 10.17], [5.69, 5.23, 2.58], [3.7, 9.43, 0.97], [8.81, 6.94, 6.51], [8.81, 1.08, 6.13], [1.98, 3.58, 0.98], [2.99, 1.17, 0.5], [5.68, 0.18, 10.04], [8.24, 0.62, 1.2], [10.46, 5.38, 4.06], [3.74, 10.47, 6.04], [2.86, 9.76, 3.51], [4.99, 6.13, 5.0], [10.41, 0.06, 4.33], [10.43, 0.71, 8.48], [10.16, 4.8, 6.3], [3.22, 5.97, 7.88], [0.62, 5.57, 1.68], [10.03, 9.63, 1.93], [1.31, 9.56, 5.67], [4.33, 4.08, 6.47], [0.03, 2.51, 5.27], [1.5, 8.32, 1.72], [10.32, 7.92, 10.62], [3.34, 7.98, 5.38], [8.16, 6.3, 0.16], [3.65, 3.08, 9.67], [0.44, 1.02, 1.62], [10.06, 3.04, 8.16], [0.63, 8.7, 8.44], [9.51, 7.12, 2.24], [6.52, 0.34, 4.08], [0.98, 2.1, 10.14], [5.69, 4.43, 8.49], [2.15, 4.4, 4.94], [4.72, 1.52, 7.67], [7.45, 3.71, 10.52], [7.87, 9.32, 3.09], [7.3, 2.39, 8.37], [3.05, 2.03, 5.73], [5.47, 8.66, 4.06], [0.99, 10.36, 10.53], [4.36, 3.35, 3.85], [10.2, 8.42, 4.3], [10.37, 4.36, 10.68], [3.66, 7.37, 2.81], [4.52, 3.16, 1.21]], "Si": [[3.26, 2.89, 0.28], [3.45, 3.49, 5.17], [9.99, 4.67, 7.92], [10.69, 9.62, 5.24], [2.96, 8.72, 2.21], [7.16, 3.92, 8.97], [9.78, 1.51, 4.83], [5.29, 3.68, 2.52], [10.53, 7.54, 8.88], [4.38, 7.46, 4.25], [1.85, 5.34, 8.52], [8.11, 3.36, 3.26], [8.32, 10.34, 6.71], [2.83, 9.5, 5.12], [1.27, 0.97, 0.28], [9.27, 8.53, 2.97], [7.91, 6.58, 7.9], [10.17, 5.67, 2.51], [6.72, 9.68, 4.22], [3.3, 0.9, 6.87], [0.96, 4.69, 0.35], [7.37, 7.61, 5.82], [8.57, 7.73, 10.54]]}}, "density": {"method": "The volume that VASP's r²SCAN+rVV10 gave after the learned potential's quench.", "known_error": "It was 4% from the measured density (root mean square) in 45 oxide glasses and dense films.", "g_per_cm3": 2.61}, "thermal_conductivity": {"method": "Calculated by the harmonic theory of Allen and Feldman, in r²SCAN+rVV10 without spin, by our plane-wave PAW DFT code. That relaxed the cell's atoms again at its volume, to 0.003 eV/Å, and found its force constants by perturbation theory, at 500 eV and Γ. They were interpolated to 4×4×4 wavevectors, with the long-ranged forces of the Born charges. A mode's diffusivity sums its couplings to the others by the heat flux, and we gave that sum's delta function a Gaussian's standard deviation of 1.5 meV, which is four spacings of the lower half of the modes. The modes have Bose–Einstein statistics, and the structure is frozen at every temperature. Anharmonicity, the long free paths of sound waves, any electrons' heat and a film's interfaces are left out.", "known_error": "It usually reads low, and it failed its check on films. For about 55 bulk oxide glasses at room temperature, it gave a median 0.8 of the measured value, and 0.65 to 1.1 for eight in ten. About a quarter of those were measured as diffusivities, which we multiplied by our own heat capacities. For 19 oxide and nitride films the median was 0.8 too, but that range was 0.5 to 1.6, and it predicted the changes between one laboratory's films no better than assuming none. In–Zn and In–Ga–Zn oxides read 0.45 to 0.75, and no oxide of Hf or Zr could be checked. Other temperatures are nearly unchecked, and the cold values can be much lower still, as Si₃N₄'s was at 100 K.", "at_300_k_w_per_m_k": 1.03, "along_x_y_and_z_at_300_k_w_per_m_k": [1.16, 0.991, 0.934], "by_temperature_w_per_m_k": {"100 K": 0.441, "150 K": 0.66, "200 K": 0.822, "250 K": 0.941, "300 K": 1.03, "400 K": 1.15, "500 K": 1.22, "600 K": 1.27}}, "dielectric_response": {"method": "Perturbation theory in r²SCAN+rVV10 by our DFT code, on a shifted 2×2×2 mesh, with the ions' part from the harmonic modes at Γ. One soft mode can dominate that part in a cell.", "known_error": "These weren't themselves checked against measurements. In 356 oxide cells both constants were a median 2% above those of a method in VASP, whose static constant erred by about 25% against measured oxides. That one was 1.6 to 1.8 times too high for five of nine films with much La or Zr, and only 0.4 to 0.6 of the four highest measured constants, those of Nb₂O₅, SrTa₂O₆, LaLuO₃ and a bismuth borate.", "electronic_dielectric_constant": 2.63, "static_dielectric_constant": 6.84, "mean_born_charges_e": {"Al": 2.74, "N": -2.03, "O": -1.75, "Si": 3.14}}, "run_times": ["r²SCAN+rVV10 relaxation, perturbation theory with a field and Allen–Feldman sums in our DFT code (101 atoms): 468 s on 16 vCPUs (AMD EPYC)."]}